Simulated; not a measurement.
{"fragment": "CH3CH(CH3)CH(CH3)CH3", "formula": "C6H14", "face": "Ru(10-15)", "about": "Part of a network of reactions for the thermal atomic layer deposition of Ru on itself. The slab was cut from the crystal at rev-vdW-DF2's lattice (a = 2.711, c = 4.276 Å), and is 7.2 Å thick, with its lowest 50% of atoms held. It has narrow (0001) terraces, between steps of both close-packed sorts. In rev-vdW-DF2's tests of this slab with Cl, CO and an adatom, a finer k-mesh than the energies' moved an energy of adsorption by up to 0.01 eV (0.6%), a wider cell (where the site was the same) by 0.01 eV (0.6%), and more held layers by 0.13 eV (7.0%), where the percentages are of those energies' mean size.", "method": "Plane-wave PAW DFT. rev-vdW-DF2 made the structures and vibrations, from starts that learned potentials proposed, and r²SCAN+rVV10, optB88-vdW and RPBE are single points on those structures. optB88-vdW is close kin to rev-vdW-DF2, so their agreement shows little, and RPBE has no dispersion, so it binds large fragments too weakly. A star marks what is adsorbed. Each fragment is alone in its cell on a clean face, where a film that grows is crowded and rough. Energies are electronic, with no zero-point energy unless they say so. The slab is Ru80, with its lowest 40 atoms held, in a cell of 1.35 nm² by 25 Å, with a dipole correction. Its k-mesh is 2×2 shifted for structures and 3×3 for energies, which are extrapolated from a Gaussian smearing of 0.2 eV. Each energy had a search for lower electronic states. rev-vdW-DF2's also tested for a magnet, and the other methods have spin only where it found one. Free molecules and solids were relaxed in rev-vdW-DF2 too, in cells and meshes of their own, and each method has one cutoff for them and the slab. Atoms count as bonded within 1.22 times the sum of their covalent radii plus 0.1 Å, and hollows of different stacking aren't told apart. Wavenumbers are with the slab held still, so by the reduced mass the stretch of a bond to one of its atoms is too low, by up to about half where that atom is much the lighter.", "search": "The learned potential PET-MAD relaxed 112 starts, which were made by docking it at random sites. It then tried 96 changes to the lowest. Another learned potential relaxed 144 more starts. DFT relaxed 5 of the proposed structures.", "known_errors": ["Against 9 binding energies of H, O and small molecules on Ru, Rh and Ir, derived from measurements, the mean absolute error was 0.33 eV (29% of the mean size) in rev-vdW-DF2, 0.49 (43%) in r²SCAN+rVV10, 0.33 (29%) in optB88-vdW and 0.29 (25%) in RPBE. In rev-vdW-DF2, all of them were too strong. RPBE's error is mostly that of NH₃ and two alkanes, which it binds too weakly or not at all. In rev-vdW-DF2, 7 differences between them of over 0.2 eV (0.61 on average) were 25% off, and 100% had the right sign. So rev-vdW-DF2 missed our pass mark (0.2 eV and 25%, with differences under 50% off and 85% right in sign). Trends between faces are barely tested. No measured case had a halogen, a precursor or a large ligand, or was on Mo or a compound.", "A random 75 early fragments were searched again, about three times as hard and from another seed. In rev-vdW-DF2 that found a state over 0.1 eV lower (3% of a mean formation energy) in 6 of them, by at most 0.8 eV. The larger ones among them had had about 50 to 65 starts on PET-MAD, where later ones have 112."], "adsorption_energy_eV": {"reaction": "CH3CH(CH3)CH(CH3)CH3(g) → CH3CH(CH3)CH(CH3)CH3*", "rev-vdW-DF2": -0.91, "r²SCAN+rVV10": -1.21, "optB88-vdW": -0.97, "RPBE": 0.34, "range": "1.55 eV, 181% of their mean size (0.30 eV without RPBE)", "signs": "differ, but only by RPBE's"}, "formation_energy_eV": {"reaction": "6 CH4(g) → CH3CH(CH3)CH(CH3)CH3* + 5 H2(g)", "rev-vdW-DF2": 2.26, "r²SCAN+rVV10": 2.38, "optB88-vdW": 2.21, "RPBE": 4.41, "range": "2.20 eV, 78% of their mean size (0.17 eV without RPBE)", "signs": "agree"}, "desorption": {"about": "Whole, by detailed balance with an ideal gas, assuming that every collision sticks with no barrier, on 15 sites a nm². It may react sooner. The adsorbate's atoms vibrate harmonically on a rigid slab, with imaginary modes and those under 50 cm⁻¹ raised to that, which understates the entropy of what is loosely bound.", "°C": [200, 300, 400], "rev-vdW-DF2_zero_point_change_on_adsorbing_eV": -0.05, "free_energy_of_adsorption_at_10_Pa_eV": {"rev-vdW-DF2": [0.3, 0.56, 0.81], "r²SCAN+rVV10": [0.0, 0.26, 0.51], "optB88-vdW": [0.25, 0.5, 0.75]}, "log10_rate_constant_per_s": {"rev-vdW-DF2": [7.2, 8.8, 9.9], "r²SCAN+rVV10": [4.0, 6.2, 7.7], "optB88-vdW": [6.6, 8.3, 9.5], "range": [3.2, 2.6, 2.2]}, "unbound_at_this_structure_or_too_weakly_bound_for_a_rate_in": ["RPBE"]}, "in_rev-vdW-DF2": {"bonded": "no bond to the slab", "bonds_to_the_slab_Å": "none, and the nearest contact is 2.04 Å", "own_bonds_Å": {"C1–C5": 1.53, "C5–C7": 1.53, "C5–C11": 1.55, "C11–C13": 1.53, "C11–C17": 1.53}, "bader_charge_e": 0.0, "bader_charges_e": {"C1": -0.06, "C5": 0.08, "C7": -0.06, "C11": 0.06, "C13": 0.02, "C17": 0.02}, "work_function_eV": {"clean": 4.87, "with_it": 4.22}, "largest_move_of_a_slab_atom_Å": 0.03, "wavenumbers_cm-1": "24 42 56 64 79 114 162 206 231 294 317 321 360 379 419 447 507 741 853 856 903 922 941 958 981 1071 1077 1148 1150 1170 1251 1251 1284 1291 1298 1309 1350 1370 1394 1410 1427 1438 1447 1457 1467 1479 2571 2573 2766 2843 2848 2886 2926 2931 2988 2992 3001 3002 3011 3012", "poses_and_their_eV_above_it_on_the_structures_mesh": [["no bond to the slab", 0.0], ["no bond to the slab", 0.05], ["H to 1 Ru", 0.07], ["no bond to the slab", 0.14]], "structure_Å": "C1 0.00 0.00 2.30; H2 -0.54 0.17 1.32; H3 1.11 0.02 2.20; H4 -0.27 0.88 2.90; C5 -0.49 -1.32 2.90; H6 -0.26 -1.30 3.99; C7 0.26 -2.52 2.30; H8 1.35 -2.30 2.20; H9 -0.23 -2.79 1.31; H10 0.18 -3.43 2.90; C11 -2.02 -1.48 2.74; H12 -2.21 -1.51 1.64; C13 -2.79 -0.30 3.32; H14 -3.88 -0.46 3.21; H15 -2.59 -0.18 4.40; H16 -2.56 0.65 2.81; C17 -2.53 -2.80 3.32; H18 -3.62 -2.87 3.21; H19 -2.30 -2.87 4.40; H20 -2.10 -3.68 2.82"}, "run_times": ["a search for a fragment's poses with the learned potential PET-MAD (100 atoms): 828 s on 16 vCPUs (AMD EPYC).", "relaxations with a learned potential, and not DFT (100 atoms): 30 s on one shared H100.", "rev-vdW-DF2 relaxation of a slab, 6 runs (80 to 100 atoms): 45 to 1,017 s each on 16 vCPUs (AMD EPYC, Intel Xeon).", "rev-vdW-DF2 single point on a slab, with a search for lower electronic states, 3 runs (80 to 100 atoms): 31 to 541 s each on 16 vCPUs (AMD EPYC).", "r²SCAN+rVV10 single point on a slab, with a search for lower electronic states, 2 runs (80 to 100 atoms): 170 to 229 s each on 16 vCPUs (AMD EPYC).", "optB88-vdW single point on a slab, with a search for lower electronic states, 2 runs (80 to 100 atoms): 45 to 105 s each on 16 vCPUs (AMD EPYC, Intel Xeon).", "RPBE single point on a slab, with a search for lower electronic states, 2 runs (80 to 100 atoms): 39 to 80 s each on 16 vCPUs (AMD EPYC).", "rev-vdW-DF2 force constants of an adsorbate by finite differences in the DFT code, 4 runs (100 atoms): 624 to 2,902 s each on 16 vCPUs (AMD EPYC, Intel Xeon)."]}